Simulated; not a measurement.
{"formula": "C6H11ClNO2Rh", "space_group": "P-1", "property": "Bader charges", "method": {"name": "r²SCAN+rVV10, with Bader's analysis of the density", "program": "our DFT code", "known_error": "In our tests on over 100 crystals, our DFT code's and VASP's mean charges of an element differed by 0.01 e in the median, and by about 0.3 e at most, in perchlorates, where our DFT code's match a calculation with all the electrons."}, "notes": ["Sites are numbered by element in the order of the structure's list, and are given only where an element's atoms differ by 0.05 e or more.", "A Bader charge is not an oxidation state: in a salt it's usually smaller, and in an alloy it also counts how the atoms share the space.", "Our own script averages the atoms' charges, and gives any maximum of the density on a bond between two like atoms of a non-metal or metalloid to those atoms.", "The remaining notes are on the crystal's structure and ground state.", "In a crystal of molecules, the gap in r²SCAN+rVV10 was typically 35 to 45% narrower than by G₀W₀ in our tests."], "values": {"mean_charges_e": {"N": -1.08, "H": 0.06, "Rh": 0.67, "C": 0.45, "O": -1.19, "Cl": -0.62}, "charges_of_unlike_sites_e": {"H1": 0.05, "H2": 0.01, "H3": 0.42, "H4": 0.02, "H5": 0.03, "H6": 0.01, "H7": 0.04, "H8": 0.02, "H9": 0.03, "H10": 0.04, "H11": 0.04, "C1": 1.05, "C2": -0.02, "C3": 0.32, "C4": -0.03, "C5": 0.32, "C6": 1.08}, "mean_basin_volumes_Å3": {"N": 9.2, "H": 6.5, "Rh": 18.8, "C": 9.3, "O": 19.9, "Cl": 32.0}}, "structure": {"cell": {"a": 7.021, "b": 7.297, "c": 10.33, "alpha": 80.66, "beta": 83.06, "gamma": 61.49}, "sites": [["N", "2i", 0.1336, 0.261, 0.1914], ["H", "2i", 0.0582, 0.0756, 0.8522], ["H", "2i", 0.1351, 0.8183, 0.9319], ["H", "2i", 0.0931, 0.3444, 0.1003], ["H", "2i", 0.1885, 0.86, 0.7606], ["H", "2i", 0.2062, 0.9561, 0.2769], ["H", "2i", 0.2128, 0.5495, 0.2801], ["H", "2i", 0.2688, 0.9793, 0.1065], ["H", "2i", 0.2905, 0.5428, 0.1105], ["H", "2i", 0.395, 0.1518, 0.3119], ["H", "2i", 0.4667, 0.1504, 0.1423], ["H", "2i", 0.4909, 0.4414, 0.2273], ["Rh", "2i", 0.128, 0.5449, 0.6845], ["C", "2i", 0.0133, 0.7329, 0.5394], ["C", "2i", 0.0713, 0.9236, 0.8419], ["C", "2i", 0.1469, 0.0536, 0.1839], ["C", "2i", 0.3343, 0.4563, 0.2082], ["C", "2i", 0.3469, 0.2419, 0.2155], ["C", "2i", 0.3591, 0.3651, 0.5856], ["O", "2i", 0.0591, 0.1485, 0.5513], ["O", "2i", 0.4963, 0.7489, 0.4741], ["Cl", "2i", 0.2664, 0.315, 0.8772]], "relaxed_in": "r²SCAN+rVV10", "starting_structure": "a measured one from the Crystallography Open Database"}, "ground_state": {"method": "r²SCAN+rVV10", "program": "our DFT code", "energy_above_hull_meV_per_atom": 163, "magnetic_order": "none"}, "notes_on_the_results": {"notes": ["The remaining notes are on the crystal's structure and ground state.", "Its volume ends 7% smaller than in the measured structure from which it began. The calculation leaves out thermal and zero-point expansion."]}, "run_times": {"this_property": ["Our DFT code, r²SCAN+rVV10 single point with Bader charges (44 atoms, 90 k-points): 35 s on 16 vCPUs (AMD EPYC)."]}}